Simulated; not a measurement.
{"formula": "AgBF4", "space_group": "Pnma", "property": "large polarons", "method": {"name": "r²SCAN, by Fröhlich's model and Feynman's solution of it, from the band masses, the Born charges and the vibrations at Γ", "program": "dft", "known_error": "In our tests on six simple semiconductors and halides, the electrons' coupling lay within 20% of the value that follows from measurements in five (listed by Devreese, arXiv:cond-mat/0004497) and was half of it in CuCl (whose measured phonon we took from memory), and holes, edges of d or f bands and compounds of Pb, Bi or Po weren't tested."}, "notes": ["Masses are in electron masses, at the polar phonons' energy from each band edge, and α is the Fröhlich coupling. The model leaves out short-range forces, which can trap a carrier whatever its α.", "The remaining notes are on the crystal's structure and ground state.", "r²SCAN puts Cu's and Ag's filled d levels too high, so such a compound's gap is typically 1 to 2 eV too narrow, and can close."], "structure": {"cell": {"a": 8.016, "b": 5.25, "c": 6.709}, "sites": [["Ag", "4c", 0.1792, 0.25, 0.1675], ["B", "4c", 0.0665, 0.25, 0.6847], ["F", "4c", 0.2008, 0.25, 0.5523], ["F", "4c", 0.4153, 0.25, 0.9164], ["F", "8d", 0.0767, 0.0321, 0.8076]], "relaxed_in": "r²SCAN", "starting_structure": "a measured one from the Crystallography Open Database"}, "values": {"electron_frohlich_coupling": 6.02, "electron_polaron_binding_meV": null, "electron_polaron_mass_m_e": null, "hole_frohlich_coupling": null, "hole_polaron_binding_meV": null, "hole_polaron_mass_m_e": null, "mean_longitudinal_polar_phonon_meV": 29}, "ground_state": {"method": "r²SCAN", "program": "dft", "energy_above_hull_meV_per_atom": 0, "magnetic_order": "none"}, "notes_on_the_results": {"notes": ["ε∞ is 2.25 and ε₀ is 7.74, and 1/ε∞ − 1/ε₀, as a mean over directions, is 0.311. The longitudinal polar modes that screen most lie between 10 and 142 meV. One mean stands for them only roughly.", "Electrons, at Γ: the conductivity mass is 0.62, and α uses ⟨√m⟩² = 0.62. Summed over the polar modes, α is 6.02, and with a mean phonon of 29 meV the length √(ħ/2mω) is 14.6 Å. The polaron is bound by 194 meV, and its mass is 4.3. The polaron's binding and mass count as no value, since so strongly coupled a carrier may well trap itself and hop, which a large polaron's model doesn't describe.", "Holes, at Γ: their bands are flat in some direction, so they have no mass, and the model doesn't apply."]}, "run_times": {"this_property": ["r²SCAN DFPT Γ-point phonons, permittivity and Born charges with their ground state (24 atoms, 36 k-points): 5.1 min on 16 vCPUs (AMD EPYC).", "r²SCAN single point with band energies (24 atoms, 36 k-points, bands at 56 k-points): 7 s on 16 vCPUs (AMD EPYC).", "Together these used 84 vCPU-minutes."]}}